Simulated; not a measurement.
{"material": "amorphous SiO₂/largely crystalline HfO₂ with an oxide layer of 75% Sn and 25% Li", "family": "dipole layers between amorphous silica and largely crystalline hafnia", "design": {"dopant": "Sn", "codopant": "Li", "share": 25}, "added_cations_1e14_per_cm2": {"Li": 1.81, "Sn": 5.44}, "method": "Learned potentials made this structure. NEP89 quenched the two films, and PET-MAD relaxed them, and then, with every mass set to 25 u, melted the middle of the stack at 5000 K, held it at 3200 K for 4.5 ps, cooled it to 1400 K in 9 ps and then to 100 K, and relaxed it. r²SCAN at 500 eV (PAW, Γ point, dipole correction) then relaxed it for up to 12 steps, towards 0.12 eV/Å. Atoms tagged 0 stayed where the potentials put them, and those tagged 2 moved as one body. The undoped stacks' and crystalline oxides' values were calculated beforehand in the DFT code, with the same PAW files. A threshold shift is the vacuum step of a blank, which is the same stack with a layer of HfO₂, less this stack's.", "check_against_measurements": "This method missed its check: for six elements, differences between mean shifts were 0.32 V off, where 0.25 was allowed and predicting no change gives 0.44. That supports a large change's direction, and not its size. The other quantities are unchecked. No measured shift was compared for Li. No measured shift was compared for Sn.", "limits": "There is no silicon channel, gate metal or fixed charge, and the layer was put at the interface by hand. The potentials have no explicit long-range electrostatics. PET-MAD's energies favour large dipoles more than r²SCAN's do, so it probably exaggerates differences between layers. The slab's free faces can set its gap. The melt's height is fixed by an assumed volume for each oxide, which the added thickness mostly repeats.", "note": "This is one small glass. Its step scatters from glass to glass by 0.6 to 1.2 V, depending on the layer, so only the mean of many is a prediction. A state's shares are as the DFT code divides it among the atoms, and another division would give other shares.", "zero_of_the_shifts": "The blank only adds HfO₂ to HfO₂, which should shift nothing, yet its vacuum step lies 0.26 ± 0.05 V from that of the stack with no layer, for an unknown cause. So the zero of these shifts is unsure by about that much, and those from the blank were mostly more negative than the measured ones.", "threshold_shift_of_all_cells_V": {"mean": -0.307, "standard_error": 0.076, "cells": 122, "mean_from_the_stack_with_no_layer": -0.059}, "r2SCAN": {"vacuum_step_hafnia_less_silica_eV": -1.908, "slab_gap_eV": 2.83, "highest_filled_state_shares": {"O": 0.95, "Si": 0.0, "Hf": 0.03, "Sn": 0.01, "Li": 0.0}, "lowest_empty_state_shares": {"O": 0.57, "Si": 0.01, "Hf": 0.06, "Sn": 0.36, "Li": 0.01}, "threshold_shift_V": 0.315, "largest_force_left_eV_per_angstrom": 0.108, "dopants": {"Li": {"effective_coordination_number": 2.86, "oxygen_bond_angstrom": 2.001, "share_of_its_oxygens_on_Si": 0.17, "share_of_its_oxygens_on_Hf": 0.83}, "Sn": {"effective_coordination_number": 5.45, "oxygen_bond_angstrom": 2.073, "share_of_its_oxygens_on_Si": 0.15, "share_of_its_oxygens_on_Hf": 0.73}}, "Si_O_Si_bridges": 46, "oxygens_on_one_Si": 4, "O_O_bonds": 0}, "structure_from_the_learned_potentials": {"cell_angstrom": [10.5, 10.5, 29.0], "elements": "O O O Si O Si O Si O O O Si Si O Si O Si O O Si O O O Si Si O O O Si Si O Si O Si O Si O Si O Si O O Si O Si O O O O Si O O O O O O O O O O Si O Si O Si O O O O O Si O O O O O Hf O Hf Hf Hf Hf O O O O Hf O O Hf O O Hf O O Hf O O Hf O O O Hf O O O O Hf O Hf Hf O O O Hf O Hf O Hf O Hf O O Hf O O O O O O O O O O Hf Hf O Hf O Hf O O Hf O Sn O Sn O O O O Li O Sn O O O O O Sn O Sn Sn O Li", "tags": "000101100101110000010110110111000110101010011011010010101100001101010001111121112211212122222212221121112121221222111212111222212112112122122112111111111111111111111", "positions_angstrom": [[5.747, 2.725, 7.711], [1.735, 3.892, 5.743], [0.318, 4.396, 7.889], [6.244, 3.128, 9.187], [6.294, 5.914, 7.571], [5.107, 4.223, 11.645], [1.74, 4.121, 10.3], [0.259, 4.372, 6.262], [9.318, 0.576, 5.481], [8.734, 6.511, 12.061], [5.131, 6.697, 5.476], [9.555, 9.798, 10.762], [0.617, 4.936, 9.41], [9.543, 10.008, 12.382], [8.843, 1.992, 6.141], [10.344, 5.91, 5.858], [7.461, 5.685, 8.673], [9.013, 8.357, 6.121], [1.593, 8.544, 7.845], [6.562, 9.238, 11.046], [6.5, 4.325, 5.52], [5.48, 8.888, 9.925], [8.024, 1.744, 12.435], [5.953, 2.95, 6.122], [1.395, 8.052, 9.38], [7.002, 2.076, 17.765], [3.918, 0.04, 8.708], [9.786, 4.87, 10.376], [9.879, 5.347, 11.962], [4.127, 8.931, 9.071], [9.634, 3.344, 5.651], [9.035, 6.769, 6.323], [1.346, 0.962, 8.513], [2.03, 4.509, 11.902], [5.534, 2.761, 12.27], [6.416, 5.857, 5.942], [0.215, 8.772, 10.254], [2.049, 9.017, 6.362], [6.692, 1.868, 10.09], [10.226, 0.905, 8.544], [7.117, 6.513, 9.998], [4.352, 7.884, 7.814], [3.193, 3.701, 6.471], [1.115, 6.476, 9.281], [7.179, 6.517, 11.609], [0.735, 9.336, 5.505], [2.872, 8.41, 9.989], [6.236, 5.311, 12.14], [9.304, 1.963, 7.71], [6.577, 1.636, 11.705], [8.743, 6.346, 7.896], [9.842, 10.011, 7.817], [1.67, 3.491, 13.084], [4.4, 3.028, 5.558], [8.043, 9.333, 10.378], [3.531, 5.275, 6.952], [5.147, 3.993, 10.024], [0.967, 5.791, 12.116], [7.236, 1.981, 5.806], [2.794, 10.474, 6.47], [9.833, 9.723, 6.217], [7.792, 6.409, 5.368], [8.911, 0.705, 13.329], [9.502, 4.318, 13.145], [3.943, 6.858, 6.578], [9.798, 0.764, 10.09], [7.516, 4.09, 8.99], [8.449, 6.935, 14.884], [2.828, 7.73, 5.764], [3.059, 2.506, 7.593], [2.815, 0.906, 7.822], [6.122, 0.074, 11.855], [3.935, 10.299, 17.999], [5.739, 0.059, 19.688], [7.539, 4.721, 18.196], [0.83, 7.815, 17.852], [0.477, 5.543, 23.202], [3.905, 2.356, 17.733], [9.442, 3.92, 18.239], [0.505, 1.182, 19.594], [2.228, 8.208, 22.097], [7.476, 5.544, 23.202], [2.271, 0.101, 19.876], [10.094, 1.458, 14.141], [7.478, 6.796, 21.618], [5.759, 7.884, 19.975], [9.226, 8.207, 22.1], [5.639, 2.652, 19.879], [7.475, 4.072, 21.814], [5.723, 2.956, 22.104], [0.476, 9.322, 21.814], [9.225, 4.396, 23.629], [7.478, 0.292, 23.208], [7.474, 1.545, 21.626], [6.65, 7.989, 12.13], [0.476, 0.291, 23.208], [5.731, 9.644, 23.63], [2.226, 4.394, 23.632], [2.199, 3.874, 18.335], [0.525, 2.577, 18.226], [7.479, 9.325, 21.811], [9.302, 5.351, 19.76], [7.456, 6.428, 19.454], [7.534, 9.822, 18.024], [5.721, 1.588, 23.581], [6.548, 7.153, 17.628], [2.224, 6.836, 23.57], [0.446, 6.529, 19.464], [5.726, 6.839, 23.572], [3.975, 5.544, 23.2], [4.036, 1.231, 19.567], [3.973, 4.07, 21.812], [9.224, 9.643, 23.632], [9.228, 1.586, 23.581], [2.314, 9.105, 18.426], [9.272, 7.958, 19.834], [9.473, 9.188, 18.025], [2.224, 1.584, 23.583], [7.624, 5.769, 16.286], [5.724, 4.398, 23.626], [5.658, 8.978, 18.187], [0.731, 10.392, 17.915], [2.219, 7.909, 20.016], [2.224, 2.953, 22.107], [0.476, 6.795, 21.617], [3.976, 6.796, 21.617], [2.229, 9.642, 23.628], [5.721, 5.342, 19.709], [9.229, 6.837, 23.574], [9.318, 0.07, 19.634], [2.218, 5.365, 19.784], [0.476, 1.544, 21.625], [2.37, 2.673, 19.965], [0.976, 5.763, 15.144], [9.224, 2.956, 22.106], [4.006, 6.391, 19.554], [3.973, 1.545, 21.625], [5.729, 8.208, 22.098], [1.252, 2.693, 15.856], [3.978, 0.291, 23.208], [3.981, 9.324, 21.814], [0.598, 5.071, 17.954], [7.51, 1.09, 19.506], [0.476, 4.071, 21.815], [10.298, 7.151, 15.808], [3.644, 4.796, 12.01], [4.128, 0.869, 16.161], [5.66, 9.89, 16.253], [10.166, 9.143, 15.882], [9.061, 2.602, 19.883], [3.882, 7.73, 17.968], [7.934, 8.478, 13.885], [5.888, 4.801, 16.227], [0.484, 0.774, 15.88], [5.642, 1.863, 15.392], [2.4, 0.048, 15.715], [9.147, 0.847, 16.787], [3.908, 4.941, 17.964], [7.898, 10.43, 14.351], [5.679, 3.768, 18.039], [9.038, 7.01, 17.446], [0.321, 3.895, 14.577], [7.225, 0.753, 16.094], [9.118, 4.309, 16.173], [4.62, 6.188, 16.695]]}, "structure_after_r2SCAN": {"cell_angstrom": [10.5, 10.5, 29.0], "elements": "O O O Si O Si O Si O O O Si Si O Si O Si O O Si O O O Si Si O O O Si Si O Si O Si O Si O Si O Si O O Si O Si O O O O Si O O O O O O O O O O Si O Si O Si O O O O O Si O O O O O Hf O Hf Hf Hf Hf O O O O Hf O O Hf O O Hf O O Hf O O Hf O O O Hf O O O O Hf O Hf Hf O O O Hf O Hf O Hf O Hf O O Hf O O O O O O O O O O Hf Hf O Hf O Hf O O Hf O Sn O Sn O O O O Li O Sn O O O O O Sn O Sn Sn O Li", "tags": "000101100101110000010110110111000110101010011011010010101100001101010001111121112211212122222212221121112121221222111212111222212112112122122112111111111111111111111", "positions_angstrom": [[5.747, 2.725, 7.711], [1.735, 3.892, 5.743], [0.318, 4.396, 7.889], [6.253, 3.115, 9.184], [6.294, 5.914, 7.571], [5.09, 4.154, 11.643], [1.761, 4.052, 10.235], [0.259, 4.372, 6.262], [9.318, 0.576, 5.481], [8.737, 6.396, 12.054], [5.131, 6.697, 5.476], [9.59, 9.767, 10.734], [0.652, 4.92, 9.385], [9.706, 9.98, 12.341], [8.843, 1.992, 6.141], [10.344, 5.91, 5.858], [7.461, 5.685, 8.673], [9.013, 8.357, 6.121], [1.593, 8.544, 7.845], [6.558, 9.185, 11.061], [6.5, 4.325, 5.52], [5.505, 8.853, 9.907], [8.011, 1.606, 12.414], [5.953, 2.95, 6.122], [1.426, 8.031, 9.37], [6.8, 1.437, 17.528], [3.918, 0.04, 8.708], [9.798, 4.843, 10.3], [9.854, 5.205, 11.903], [4.143, 8.933, 9.067], [9.634, 3.344, 5.651], [9.035, 6.769, 6.323], [1.346, 0.962, 8.513], [2.006, 4.331, 11.854], [5.561, 2.71, 12.264], [6.416, 5.857, 5.942], [0.216, 8.723, 10.213], [2.049, 9.017, 6.362], [6.704, 1.844, 10.074], [10.226, 0.905, 8.544], [7.118, 6.49, 10.007], [4.352, 7.884, 7.814], [3.193, 3.701, 6.471], [1.184, 6.448, 9.291], [7.172, 6.462, 11.617], [0.735, 9.336, 5.505], [2.889, 8.414, 9.989], [6.187, 5.276, 12.133], [9.304, 1.963, 7.71], [6.562, 1.566, 11.676], [8.743, 6.346, 7.896], [9.842, 10.011, 7.817], [1.603, 3.182, 12.9], [4.4, 3.028, 5.558], [8.054, 9.328, 10.435], [3.531, 5.275, 6.952], [5.134, 3.952, 10.025], [0.946, 5.599, 12.133], [7.236, 1.981, 5.806], [2.794, 10.474, 6.47], [9.833, 9.723, 6.217], [7.792, 6.409, 5.368], [8.891, 0.545, 13.264], [9.439, 4.06, 12.949], [3.943, 6.858, 6.578], [9.803, 0.743, 10.083], [7.516, 4.09, 8.99], [8.186, 6.217, 14.686], [2.828, 7.73, 5.764], [3.059, 2.506, 7.593], [2.815, 0.906, 7.822], [6.052, 0.027, 11.824], [3.649, 9.586, 17.642], [5.476, -0.666, 19.351], [7.292, 4.013, 17.912], [0.561, 7.069, 17.553], [0.241, 4.793, 22.894], [3.733, 1.654, 17.467], [9.134, 3.18, 17.996], [0.283, 0.421, 19.319], [1.992, 7.457, 21.79], [7.24, 4.794, 22.894], [2.042, -0.658, 19.591], [9.986, 1.353, 14.189], [7.241, 6.046, 21.311], [5.543, 7.172, 19.646], [8.99, 7.457, 21.792], [5.398, 1.915, 19.605], [7.238, 3.322, 21.507], [5.487, 2.206, 21.796], [0.239, 8.572, 21.507], [8.988, 3.646, 23.322], [7.241, -0.459, 22.9], [7.238, 0.795, 21.319], [6.649, 7.93, 12.128], [0.24, -0.46, 22.901], [5.495, 8.894, 23.322], [1.99, 3.643, 23.324], [1.943, 3.152, 17.919], [0.261, 1.727, 17.799], [7.243, 8.574, 21.503], [9.03, 4.59, 19.538], [7.245, 5.751, 19.127], [7.288, 9.172, 17.725], [5.485, 0.838, 23.273], [6.303, 6.483, 17.28], [1.988, 6.086, 23.262], [0.163, 5.767, 19.18], [5.49, 6.088, 23.264], [3.739, 4.793, 22.892], [3.782, 0.496, 19.262], [3.736, 3.32, 21.504], [8.988, 8.892, 23.325], [8.992, 0.836, 23.273], [2.066, 8.357, 18.128], [9.009, 7.231, 19.564], [9.2, 8.492, 17.732], [1.987, 0.833, 23.275], [7.35, 5.023, 16.003], [5.487, 3.648, 23.318], [5.408, 8.254, 17.846], [0.501, 9.641, 17.617], [1.986, 7.168, 19.709], [1.988, 2.203, 21.799], [0.24, 6.045, 21.309], [3.74, 6.046, 21.309], [1.992, 8.891, 23.32], [5.456, 4.624, 19.35], [8.992, 6.086, 23.266], [9.083, -0.659, 19.373], [1.963, 4.647, 19.441], [0.24, 0.793, 21.317], [2.067, 1.927, 19.597], [0.854, 5.256, 15.017], [8.988, 2.205, 21.798], [3.728, 5.669, 19.228], [3.737, 0.794, 21.317], [5.493, 7.457, 21.79], [1.345, 2.485, 15.774], [3.742, -0.46, 22.9], [3.744, 8.573, 21.506], [0.286, 4.291, 17.727], [7.265, 0.351, 19.225], [0.24, 3.32, 21.507], [9.985, 6.405, 15.699], [3.607, 4.644, 12.053], [3.93, 0.244, 15.871], [5.469, 9.29, 15.951], [9.558, 8.324, 15.692], [8.889, 1.85, 19.596], [3.631, 7.018, 17.645], [8.218, 8.128, 14.085], [5.622, 4.05, 15.96], [0.363, 0.638, 15.957], [5.436, 1.247, 15.116], [2.092, -0.272, 15.407], [8.955, 0.263, 16.585], [3.626, 4.238, 17.628], [7.881, 10.115, 14.138], [5.415, 3.095, 17.8], [8.748, 6.154, 17.336], [0.212, 3.443, 14.361], [7.021, 0.179, 15.862], [8.937, 3.619, 15.896], [4.238, 5.371, 16.244]]}, "run_times": ["melt and quench of 2 cells with the learned potential PET-MAD, 64 runs (165 atoms): 2,043 to 7,352 s each on 4 vCPUs (AMD EPYC, Intel Xeon).", "r²SCAN relaxation, 126 runs (165 atoms): 115 to 735 s each on 16 vCPUs (AMD EPYC, Intel Xeon).", "HSE06 single point, 3 runs (165 atoms): 440 to 572 s each on 16 vCPUs (AMD EPYC)."]}